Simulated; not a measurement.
{"formula": "Sr2TiO4", "space_group": "P2_1/c", "property": "lattice thermal conductivity", "of": {"temperature_K": 600}, "method": {"name": "the phonons' Boltzmann equation with three-phonon, four-phonon and isotope scattering, and wave-like tunnelling between branches, on forces from r²SCAN", "program": "The DFT code, phono3py 4.13 and FourPhonon 1.3, with our own scripts for the force constants", "known_error": "In our tests near 300 K, some in PBEsol, crystals that were too anharmonic for this method or had imaginary modes came out at 0.3 to 4 times the measured value."}, "notes": ["The crystal is taken as perfectly ordered, and any mixing of its elements on one kind of site, as in a solid solution, would usually lower the conductivity, and greatly if their masses differ widely.", "An element's sites are numbered in the order in which the structure lists them.", "Wavevectors q are in the reciprocal axes of the conventional cell.", "The remaining notes are on the crystal's structure and ground state.", "In a wide-gap oxide of Ti, V, Nb, Ta, Mo or W, the gap in r²SCAN is typically 0 to 15% below the measured edge of absorption, by our tests."], "caution": "Some of these results are doubtful; see the notes after them.", "values": {"conductivity_W_per_m_K": null}, "structure": {"cell": {"a": 5.956, "b": 7.296, "c": 11.12, "beta": 116.27}, "sites": [["Sr", "4e", 0.0107, 0.0014, 0.2974], ["Sr", "4e", 0.2877, 0.6541, 0.5668], ["Ti", "4e", 0.3548, 0.2176, 0.5832], ["O", "4e", 0.1425, 0.1651, 0.1366], ["O", "4e", 0.2648, 0.5175, 0.0547], ["O", "4e", 0.2839, 0.1667, 0.9249], ["O", "4e", 0.3147, 0.7443, 0.7991]], "relaxed_in": "r²SCAN", "starting_structure": "a guess, made by putting other elements into another crystal's structure, and relaxing or resizing it with learned potentials"}, "ground_state": {"method": "r²SCAN", "program": "dft", "energy_above_hull_meV_per_atom": 34, "magnetic_order": "none"}, "notes_on_the_results": {"notes": ["The conductivity isn't settled, since at 600 K the calculated widths of its phonons are on average 8.2% of their frequencies, and we trust this perturbation theory only up to 8%. The fitted force constants give no imaginary phonon.", "The solution itself came to 1.28 W/(m K), as a mean over directions. That and the figures below may be far off, and count as no values. In our tests, crystals that were too anharmonic mostly came out at 0.4 to 0.9 times their measured conductivities, but CuI at 4 times. The force constants were fitted to the forces in 70 randomly displaced supercells, with Born charges found by perturbation theory with r²SCAN.", "By direction, the solution came to 1.18 W/(m K) along a, 1.49 along b and 1.19 along c.", "The heat capacity is 2.51 MJ/(m³ K). In displacements as large as classical thermal motion's, the cubic forces are 22% of the harmonic ones. The strongest bonds set that figure, which says little of a loosely held atom. Over all the modes, most of which carry little heat, the phonons' widths are on average 8.2% of their frequencies. Four-phonon collisions make 21% of the scattering of those that carry the heat.", "Half of the heat is carried by phonons below 52 cm⁻¹, and nine tenths below 348, in a spectrum that reaches 857 and whose widest gap runs from 414 to 664. Half is carried by free paths of over 6.9 nm, in modes that hold 0.57% of the heat capacity. Half is carried by phonons that are faster than 2.7 km/s, and half by those that live longer than 2.1 ps. These medians follow whichever modes still carry the heat, so more scattering can raise them.", "By frequency, in steps of 100 cm⁻¹ from zero, the shares of the heat are 76, 9, 3, 5, 0, 0, 1 and 3%, with 2% above 800. By branch, counted from the lowest at each wavevector, the first 6 carry 21, 23, 21, 3, 4 and 2%, and the other 78 together 26%.", "These are the 8 modes with the largest shares of the heat on this mesh of 245 wavevectors, each with its number of equivalent wavevectors, its frequency, speed and lifetime, and their joint share: branch 3 at q = (0, 0, 1/5), ×2, 37 cm⁻¹, 5.5 km/s, 8.2 ps, 4.8%; branch 3 at q = (1/7, 0, 0), ×2, 48 cm⁻¹, 4.9 km/s, 5.3 ps, 3.0%; branch 3 at q = (0, 1/7, 1/5), ×4, 52 cm⁻¹, 5.3 km/s, 2.7 ps, 2.6%; branch 3 at q = (0, 1/7, 0), ×2, 40 cm⁻¹, 6.0 km/s, 3.8 ps, 2.5%; branch 2 at q = (0, 1/7, 0), ×2, 20 cm⁻¹, 3.0 km/s, 12 ps, 2.2%; branch 2 at q = (0, 1/7, 1/5), ×4, 31 cm⁻¹, 3.2 km/s, 6.0 ps, 2.2%; branch 2 at q = (1/7, 1/7, 0), ×4, 37 cm⁻¹, 3.2 km/s, 4.9 ps, 1.9%; branch 1 at q = (0, 1/7, 0), ×2, 17 cm⁻¹, 2.7 km/s, 14 ps, 1.9%. The modes nearest Γ also stand for the longer waves that the mesh misses, so their shares, and those of the lowest frequencies, depend on the mesh. The four-phonon rates are sampled at random, so the lifetime and share of a mode that is scattered mostly that way can be far off.", "It would be 17% higher without four-phonon scattering, the same with one isotope of each element, and the same by relaxation times, which treat every collision as resisting the flow. Tunnelling between modes gives 48% of it, or 0.61 W/(m K), which is left out of the shares of the heat above. Our own correction for the longest sound waves, which phono3py's mesh samples poorly, gives 8% of the conductivity. In grains of 100 nm, whose walls scatter every phonon, it is 1.21 W/(m K), or 95% as much. That includes 0.61 W/(m K) of tunnelling, which was calculated again with the walls' scattering added to the modes' widths. Of the heat in those grains, tunnelling aside, half is carried below 57 cm⁻¹ and nine tenths below 364, and the lowest three branches carry 61%. With tunnelling, the conductivity within such a grain is 1.12 W/(m K) along a, 1.42 along b and 1.12 along c. Tunnelling isn't calculated again for the mean values without four-phonon scattering and with one isotope of each element, but is held at 0.61 W/(m K).", "By the fitted force constants, the lowest optical mode at Γ is 66 cm⁻¹, with 73% of its kinetic energy on Sr (37% on Sr1 and 36% on Sr2) and 18% on O (10% on O4); and the lowest mode of the waves that double the cell, at q = (0, 0, 1/2), is 42 cm⁻¹, moving the atoms mostly along a, with 63% of its kinetic energy on Sr (32% on Sr2 and 31% on Sr1), 22% on O and 15% on Ti. A mode can be low because its atoms are heavy, so these shares needn't show which atom is held most loosely.", "At 600 K its phonons are strongly damped. Heat then also shifts their frequencies, which is left out, and can change the value by a third or more.", "A separate calculation of its harmonic spectrum, by frozen waves, found no imaginary mode at its own wavevectors.", "The remaining notes are on the crystal's structure and ground state.", "The crystal lies 34 meV per atom above another structure of this formula, a measured one (COD 1517788) in space group I4/mmm."]}, "run_times": {"this_property": ["Drawing of randomly displaced supercells: 3 s on 4 vCPUs (Intel Xeon).", "r²SCAN single point, 66 runs: from 10 s (112 atoms, 2 k-points) to 54 s (140 atoms, 6 k-points) on 16 vCPUs (AMD EPYC), summing to 23 min.", "r²SCAN single point, 8 runs (84 atoms, 2 k-points): 27 to 36 s each on 4 vCPUs (AMD EPYC), summing to 4.4 min.", "r²SCAN DFPT permittivity and Born charges with their ground state (28 atoms, 24 k-points, further k-points of its own for the field's response): 26 s on 16 vCPUs (AMD EPYC).", "phono3py and FourPhonon, phonon Boltzmann transport with three-phonon scattering and randomly sampled four-phonon processes, after a fit of force constants to given forces (28 atoms, 245 three-phonon q-points): 8.2 min on 16 vCPUs (Intel Xeon).", "Together these used 8.8 vCPU-hours."]}}